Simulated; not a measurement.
{"formula": "Mg(BH4)2", "space_group": "P4_2nm", "property": "phonon spectrum", "method": {"name": "harmonic phonons by finite displacements in r²SCAN", "program": "Our DFT code for the forces and phonopy 4.13 for the interpolation, with our own scripts for the force constants and sums", "known_error": "In our tests of r²SCAN, 11 of 136 crystals with a measured structure had an imaginary mode, and in 7 crystals whose lowest mode was at 20i to 73i cm⁻¹, VASP's lay within 9 cm⁻¹ of it."}, "notes": ["The force constants are from frozen waves at 7 distinct wavevectors, on a superlattice that is at least 16 Å across.", "The LO–TO splitting is from Born charges and ε∞ found by perturbation theory in our DFT code with r²SCAN.", "The zone's boundary is listed only where a wave doubles the cell.", "The dispersion's lines are in the reciprocal axes of the conventional cell, and run from Γ up to the wave that doubles the primitive cell. A point with * is interpolated, which is least sure for the lowest branches, and can make a real mode imaginary. At ζ = 0 the longitudinal modes have their shift for that direction.", "A negative frequency is an imaginary one.", "The remaining notes are on the crystal's structure and ground state.", "The gap in r²SCAN is typically 20 to 30% too narrow, by our tests."], "caution": "Some of these results are doubtful; see the notes after them.", "structure": {"cell": {"a": 5.79, "c": 5.61}, "sites": [["Mg", "2a", 0, 0, 0], ["B", "4c", 0.2358, 0.2358, 0.2617], ["H", "4c", 0.2253, 0.2253, 0.4759], ["H", "4c", 0.3751, 0.3751, 0.185], ["H", "8d", 0.0476, 0.2986, 0.1888]], "relaxed_in": "r²SCAN", "starting_structure": "a calculated one from the Materials Project"}, "values": {"has_imaginary_modes": true, "most_imaginary_frequency_cm-1": -232, "most_imaginary_at": "A", "highest_frequency_cm-1": 2552, "optical_frequencies_at_gamma_cm-1": [-198, -161, -94, -94, 94, 140, 140, 163, 163, 207, 227, 235, 241, 241, 288, 294, 373, 373, 412, 412, 459, 488, 497, 507, 536, 536, 570, 1076, 1076, 1087, 1088, 1120, 1122, 1125, 1125, 1176, 1184, 1184, 1195, 1244, 1244, 1260, 1267, 1386, 1386, 1395, 1399, 2379, 2379, 2387, 2394, 2408, 2408, 2444, 2444, 2445, 2454, 2459, 2473, 2525, 2536, 2536, 2552], "frequencies_at_zone_boundary_cm-1": {"A": [-232, -159, -85, -85, 66, 66, 66, 101, 101, 142, 147, 209, 209, 236, 248, 253, 275, 275, 325, 387, 387, 411, 411, 431, 467, 477, 505, 508, 568, 568, 1077, 1077, 1083, 1086, 1110, 1123, 1129, 1129, 1180, 1183, 1190, 1190, 1243, 1250, 1250, 1275, 1388, 1392, 1393, 1393, 2381, 2381, 2388, 2391, 2411, 2411, 2441, 2444, 2451, 2451, 2451, 2473, 2538, 2538, 2539, 2543], "M": [-182, -182, -95, -95, 89, 89, 163, 163, 176, 176, 196, 196, 196, 196, 220, 220, 285, 285, 381, 381, 382, 382, 415, 415, 485, 485, 499, 499, 561, 561, 1078, 1078, 1085, 1085, 1116, 1116, 1128, 1128, 1181, 1181, 1188, 1188, 1250, 1250, 1261, 1261, 1390, 1390, 1393, 1393, 2381, 2381, 2390, 2390, 2411, 2411, 2442, 2442, 2455, 2455, 2468, 2468, 2537, 2537, 2539, 2539], "Z": [-174, -174, -91, -91, 105, 105, 143, 143, 155, 155, 176, 176, 229, 229, 246, 246, 252, 252, 376, 376, 389, 389, 410, 410, 508, 508, 520, 520, 535, 535, 1076, 1076, 1087, 1087, 1121, 1121, 1124, 1124, 1185, 1185, 1185, 1185, 1244, 1244, 1268, 1268, 1386, 1386, 1397, 1397, 2379, 2379, 2393, 2393, 2408, 2408, 2443, 2443, 2450, 2450, 2468, 2468, 2537, 2537, 2546, 2546], "R": [-172, -172, -110, -110, 76, 76, 151, 151, 158, 158, 182, 182, 201, 201, 241, 241, 279, 279, 345, 345, 406, 406, 447, 447, 476, 476, 520, 520, 538, 538, 1077, 1077, 1086, 1086, 1119, 1119, 1126, 1126, 1184, 1184, 1186, 1186, 1247, 1247, 1265, 1265, 1390, 1390, 1393, 1393, 2380, 2380, 2390, 2390, 2414, 2414, 2446, 2446, 2447, 2447, 2465, 2465, 2539, 2539, 2542, 2542], "X": [-157, -157, -125, -125, 93, 93, 141, 141, 161, 161, 190, 190, 211, 211, 217, 217, 279, 279, 328, 328, 417, 417, 450, 450, 480, 480, 514, 514, 550, 550, 1077, 1077, 1086, 1086, 1120, 1120, 1126, 1126, 1180, 1180, 1189, 1189, 1252, 1252, 1261, 1261, 1390, 1390, 1393, 1393, 2379, 2379, 2391, 2391, 2417, 2417, 2445, 2445, 2453, 2453, 2467, 2467, 2530, 2530, 2544, 2544]}, "dispersion_cm-1": {"(ζ, 0, 0)": {"ζ = 0": [-198, -161, -94, -93, 0, 0, 0, 94, 140, 140, 163, 198, 207, 227, 235, 241, 254, 288, 294, 373, 380, 412, 455, 459, 488, 497, 507, 536, 538, 570, 1076, 1076, 1087, 1088, 1120, 1122, 1125, 1126, 1176, 1184, 1184, 1195, 1244, 1254, 1260, 1267, 1386, 1386, 1395, 1399, 2379, 2379, 2387, 2394, 2408, 2425, 2444, 2445, 2454, 2454, 2459, 2473, 2525, 2536, 2536, 2552], "ζ = 1/4*": [-186, -154, -113, -104, 58, 72, 97, 123, 149, 161, 161, 194, 210, 214, 226, 242, 263, 288, 297, 360, 392, 418, 452, 454, 485, 489, 508, 528, 541, 562, 1076, 1077, 1087, 1087, 1120, 1122, 1125, 1125, 1177, 1183, 1186, 1193, 1247, 1255, 1258, 1265, 1387, 1388, 1393, 1397, 2379, 2379, 2388, 2393, 2410, 2422, 2444, 2445, 2453, 2454, 2463, 2471, 2526, 2534, 2539, 2549], "ζ = 1/2": [-157, -157, -125, -125, 93, 93, 141, 141, 161, 161, 190, 190, 211, 211, 217, 217, 279, 279, 328, 328, 417, 417, 450, 450, 480, 480, 514, 514, 550, 550, 1077, 1077, 1086, 1086, 1120, 1120, 1126, 1126, 1180, 1180, 1189, 1189, 1252, 1252, 1261, 1261, 1390, 1390, 1393, 1393, 2379, 2379, 2391, 2391, 2417, 2417, 2445, 2445, 2453, 2453, 2467, 2467, 2530, 2530, 2544, 2544]}, "(ζ, ζ, 0)": {"ζ = 0": [-198, -161, -94, -93, 0, 0, 0, 94, 140, 140, 163, 198, 207, 227, 235, 241, 254, 288, 294, 373, 380, 412, 455, 459, 488, 497, 507, 536, 538, 570, 1076, 1076, 1087, 1088, 1120, 1122, 1125, 1126, 1176, 1184, 1184, 1195, 1244, 1254, 1260, 1267, 1386, 1386, 1395, 1399, 2379, 2379, 2387, 2394, 2408, 2425, 2444, 2445, 2454, 2454, 2459, 2473, 2525, 2536, 2536, 2552], "ζ = 1/4*": [-185, -149, -129, -98, 63, 105, 127, 141, 156, 163, 175, 179, 200, 221, 224, 236, 275, 283, 310, 375, 382, 411, 436, 450, 487, 495, 501, 514, 549, 561, 1077, 1077, 1086, 1086, 1118, 1120, 1126, 1127, 1178, 1183, 1187, 1192, 1247, 1255, 1258, 1264, 1388, 1389, 1393, 1396, 2379, 2380, 2389, 2392, 2409, 2420, 2443, 2445, 2453, 2454, 2465, 2471, 2528, 2537, 2538, 2547], "ζ = 1/2": [-182, -182, -95, -95, 89, 89, 163, 163, 176, 176, 196, 196, 196, 196, 220, 220, 285, 285, 381, 381, 382, 382, 415, 415, 485, 485, 499, 499, 561, 561, 1078, 1078, 1085, 1085, 1116, 1116, 1128, 1128, 1181, 1181, 1188, 1188, 1250, 1250, 1261, 1261, 1390, 1390, 1393, 1393, 2381, 2381, 2390, 2390, 2411, 2411, 2442, 2442, 2455, 2455, 2468, 2468, 2537, 2537, 2539, 2539]}, "(0, 0, ζ)": {"ζ = 0": [-198, -161, -94, -94, 0, 0, 0, 94, 140, 140, 163, 163, 216, 227, 235, 241, 241, 294, 342, 373, 373, 412, 412, 459, 488, 507, 519, 536, 536, 570, 1076, 1076, 1087, 1088, 1120, 1122, 1125, 1125, 1176, 1184, 1184, 1195, 1244, 1244, 1267, 1269, 1386, 1386, 1395, 1399, 2379, 2379, 2387, 2399, 2408, 2408, 2444, 2444, 2445, 2454, 2463, 2473, 2536, 2536, 2540, 2552], "ζ = 1/4*": [-191, -161, -92, -92, 82, 82, 89, 140, 140, 148, 169, 169, 200, 234, 241, 241, 249, 278, 351, 374, 374, 411, 411, 436, 497, 514, 516, 528, 528, 559, 1076, 1076, 1087, 1087, 1120, 1122, 1124, 1124, 1179, 1185, 1185, 1192, 1244, 1244, 1268, 1269, 1386, 1386, 1395, 1398, 2379, 2379, 2389, 2397, 2408, 2408, 2443, 2443, 2447, 2453, 2465, 2472, 2536, 2536, 2542, 2550], "ζ = 1/2": [-174, -174, -91, -91, 105, 105, 143, 143, 155, 155, 176, 176, 229, 229, 246, 246, 252, 252, 376, 376, 389, 389, 410, 410, 508, 508, 520, 520, 535, 535, 1076, 1076, 1087, 1087, 1121, 1121, 1124, 1124, 1185, 1185, 1185, 1185, 1244, 1244, 1268, 1268, 1386, 1386, 1397, 1397, 2379, 2379, 2393, 2393, 2408, 2408, 2443, 2443, 2450, 2450, 2468, 2468, 2537, 2537, 2546, 2546]}}, "density_of_states": {"bin_width_cm-1": 200, "percent_of_modes": [12, 13, 14, 0, 0, 18, 12, 0, 0, 0, 0, 6, 18], "percent_imaginary": 6.1}, "mean_frequency_cm-1": null, "zero_point_energy_meV_per_atom": null, "vibrational_entropy_J_per_K_mol_atoms": null, "isochoric_heat_capacity_J_per_K_mol_atoms": null}, "ground_state": {"method": "r²SCAN", "program": "our DFT code", "energy_above_hull_meV_per_atom": 31, "magnetic_order": "none"}, "notes_on_the_results": {"notes": ["There are imaginary modes at 7 of the 7 wavevectors that were calculated. The lowest calculated mode is 232i cm⁻¹ at A. It has 100% of its kinetic energy on H. H moves furthest. So the crystal would distort at 0 K, unless zero-point motion prevents it. Heat can make such a structure stable, which harmonic phonons can't show.", "The optical frequencies at Γ are without the shift of the longitudinal modes, which takes none above the highest.", "The sums over the modes don't count as values, since they need every mode to be real. With every imaginary mode, which is 6.1% of all, taken as a real one of the same size, the sums over the zone give a mean frequency of 1090 cm⁻¹, a zero-point energy of 202.8 meV per atom, and at 298 K an entropy of 10.8 and a heat capacity of 10.3 J/(K·mol of atoms). The lowest gap in the spectrum runs from 459 to 467 cm⁻¹.", "The remaining notes are on the crystal's structure and ground state.", "The crystal lies 31 meV per atom above another structure of this formula, one from the Materials Project in space group I-4m2."]}, "run_times": {"this_property": ["Our DFT code, r²SCAN single point, 21 runs (22 atoms, 4×4×4 k-mesh): 11 to 16 s each on 4 vCPUs (AMD EPYC), summing to 4.5 min.", "Our DFT code, r²SCAN single point, 101 runs: from 6 s (44 atoms, 32 k-points) to 19 s (88 atoms, 16 k-points) on 16 vCPUs, summing to 17 min.", "Our DFT code, r²SCAN DFPT permittivity and Born charges with their ground state (22 atoms, 48 k-points, further k-points of its own for the field's response): 8 s on 16 vCPUs (AMD EPYC).", "phonopy, phonon spectrum and thermal properties from given force constants (22 atoms): 5 s on 4 vCPUs (AMD EPYC).", "phonopy, phonon density of states from given force constants (22 atoms): 3 s on 4 vCPUs (AMD EPYC).", "phonopy, phonon dispersion from given force constants (22 atoms): 2 s on 4 vCPUs (AMD EPYC).", "Together these used 4.8 vCPU-hours."]}}